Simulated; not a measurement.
{"formula": "SnN2F2", "space_group": "Cm", "property": "relaxed structure and formation energy", "method": {"name": "r²SCAN+rVV10", "program": "dft", "known_error": "On crystals of molecules or chains in our tests, it missed measured formation enthalpies by 0.07 eV per atom and volumes by 3% on average; but in 131 F-rich crystals, r²SCAN+rVV10, mostly without a U, made every volume smaller than the measured one, by 6% on average. Its competing phases and elements may have used any of our builds. Put on one zero, their energies agreed within 0.13 meV per atom in nine of ten, but about one magnetic run in fifty ended in another state."}, "notes": ["The values with spin–orbit coupling rest on a further run, with no atom moved. All the others leave it out.", "The hull is built from a list of measured and predicted phases of these elements, in the same method. Most of those were relaxed by a learned potential and then loosely by DFT, which in a few left the potential's cell as it was.", "A label such as N1 counts that element's sites, in the structure's order.", "The formation energy is relative to grey Sn, N₂ molecules and F₂ molecules.", "The gap in r²SCAN+rVV10 is typically 20 to 30% too narrow, by our tests."], "values": {"formation_energy_eV_per_atom": -1.341, "energy_above_hull_meV_per_atom": 145, "cohesive_energy_eV_per_atom": 4.31, "band_gap_eV": 3.2, "gap_is_direct": false, "least_direct_gap_eV": 3.82, "density_g_per_cm3": 3.21, "volume_Å3_per_atom": 19.1, "magnetic_order": "none", "formation_energy_with_spin_orbit_eV_per_atom": -1.335, "band_gap_with_spin_orbit_eV": 3.17, "least_direct_gap_with_spin_orbit_eV": 3.81, "dimensions_of_bonding": 1, "is_polar": true, "nearest_neighbours_Å": {"N–N": 1.09, "Sn–F": 2.03}, "neighbours": {"Sn": "3 F (1 at 2.03 and 2 at 2.22 Å) [SnF₃, with angles of 84 and 120°]", "N1": "1 N at 1.09 Å", "N2": "1 N at 1.09 Å", "F1": "1 Sn at 2.03 Å", "F2": "2 Sn at 2.22 Å (120° apart)"}, "shortest_distances_of_other_pairs_Å": {"Sn–Sn": 3.85}, "lowest_mixture_of_other_formulas": [{"formula": "SnF2", "space_group": "Pbcn", "share_of_atoms": 0.6, "formation_energy_eV_per_atom": -2.446, "structure_is_from": "our own calculations"}, {"formula": "N2", "space_group": "P4_2/mnm", "share_of_atoms": 0.4, "formation_energy_eV_per_atom": -0.047, "structure_is_from": "the Materials Project"}], "energy_above_that_mixture_meV_per_atom": 145}, "structure": {"cell": {"a": 7.47, "b": 3.851, "c": 7.587, "beta": 118.95}, "sites": [["Sn", "2a", 0, 0, 0], ["N", "2a", 0.0167, 0, 0.5605], ["N", "2a", 0.0981, 0, 0.4734], ["F", "2a", 0.3113, 0, 0.1459], ["F", "2a", 0.5353, 0, 0.8732]], "relaxed_in": "r²SCAN+rVV10", "before_relaxation": {"source": "a calculated one from the Alexandria database", "space_group": "P1", "cell": {"a": 3.877, "b": 4.128, "c": 8.033, "alpha": 96.96, "beta": 93.46, "gamma": 117.66}, "sites": [["Sn", "1a", 0, 0, 0], ["N", "1a", 0.8935, 0.8292, 0.5474], ["N", "1a", 0.9992, 0.97, 0.437], ["F", "1a", 0.2945, 0.5657, 0.1192], ["F", "1a", 0.5608, 0.1593, 0.8777]]}}, "notes_on_the_results": {"notes": ["DFT reaches this structure both by itself and after a learned potential has taken the relaxation's first steps. No distortion of lower symmetry was looked for, except any that an order of spins or orbitals brings, so the crystal may be unstable against one.", "The crystal's relaxation began in space group P1 with 5 atoms in the primitive cell, and ended within 0.03 Å of the higher symmetry of space group Cm.", "Through its 3 F, Sn shares corners with 2 Sn (Sn–F–Sn 120°). That count leaves out N.", "The strongest bonds, judged by their lengths, form chains and separate N₂ groups, and the shortest contact between those is Sn–F at 2.90 Å. That joins two of one kind of part, and not parts of different kinds.", "The SnF₂ in the mixture lies 5 meV per atom below a measured form, which is in space group C2/c (COD 1523455).", "Another structure of this formula, one from the Materials Project in space group C2/m, lies 204 meV per atom above the crystal.", "No moments survive from a start with parallel spins.", "The band gap is indirect, from a point near k = (0, 0.67, 0) to the zone-boundary point k = (0, 0, 0.5). The least direct gap lies at the zone-boundary point k = (0.5, 0.5, −0.5). Here k is in the reciprocal axes of the conventional cell."]}, "run_times": {"relaxation_and_ground_state": ["The learned potential PET-MAD, first guess at the structure, which DFT may not use (5 atoms): 17 s on 4 vCPUs (AMD EPYC).", "r²SCAN+rVV10 single point, 3 runs (5 atoms): from 6 s (75 k-points) to 13 s (108 k-points, spin-polarised) on 4 vCPUs (AMD EPYC), summing to 30 s.", "r²SCAN+rVV10 relaxation, 2 runs (5 atoms): 9 s (450 k-points, 2 steps) and 18 s (108 k-points, 15 steps) on 16 vCPUs (AMD EPYC).", "r²SCAN+rVV10 relaxation, 3 runs (5 atoms): from 9 s (108 k-points, 2 steps) to 23 s (60 k-points, 14 steps) on 4 vCPUs (AMD EPYC), summing to 46 s.", "r²SCAN+rVV10 single point with band energies (5 atoms, 108 k-points, bands at 348 k-points): 6 s on 16 vCPUs (AMD EPYC).", "r²SCAN+rVV10 single point with band energies, 2 runs (5 atoms, 108 k-points): 12 s (bands at 111 k-points) and 12 s (bands at 75 k-points) on 4 vCPUs (AMD EPYC).", "r²SCAN+rVV10+SOC single point with band energies (5 atoms, 75 k-points, bands at 16 k-points): 6 s on 16 vCPUs (AMD EPYC).", "Together these used 18 vCPU-minutes."]}}